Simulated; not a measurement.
{"formula": "BaSrPtO3", "space_group": "C2/m", "property": "lattice thermal conductivity", "of": {"temperature_K": 600}, "method": {"name": "the phonons' Boltzmann equation with three-phonon, four-phonon and isotope scattering, and wave-like tunnelling between branches, on forces from r²SCAN", "program": "The DFT code, phono3py 4.13 and FourPhonon 1.3, with our own scripts for the force constants", "known_error": "In our tests near 300 K, some in PBEsol, crystals that were too anharmonic for this method or had imaginary modes came out at 0.3 to 4 times the measured value."}, "notes": ["Ba and Sr are ordered here on sites with like surroundings, over which a real sample may mix them at random. The conductivity is the ordered model's. Scattering by disorder is left out, so the disordered alloy's may be several times lower, above all where it mixes unlike masses.", "An element's sites are numbered in the order in which the structure lists them.", "Wavevectors q are in the reciprocal axes of the conventional cell.", "The values leave out spin–orbit coupling."], "caution": "Some of these results are doubtful; see the notes after them.", "structure": {"cell": {"a": 13.577, "b": 4.006, "c": 7.556, "beta": 106.12}, "sites": [["Ba", "4i", 0.1444, 0, 0.0743], ["Sr", "4i", 0.148, 0, 0.5717], ["Pt", "4i", 0.4995, 0, 0.7456], ["O", "4i", 0.0007, 0, 0.712], ["O", "4i", 0.3406, 0, 0.6602], ["O", "4i", 0.3425, 0, 0.1814]], "relaxed_in": "r²SCAN", "starting_structure": "a calculated one from the Alexandria database"}, "values": {"conductivity_W_per_m_K": null}, "ground_state": {"method": "r²SCAN", "program": "dft", "energy_above_hull_meV_per_atom": 6, "magnetic_order": "none"}, "notes_on_the_results": {"notes": ["The conductivity isn't settled, since at 600 K the calculated widths of its phonons are on average 64.9% of their frequencies, counting none as over 100%, and we trust this perturbation theory only up to 8%. Without four-phonon scattering, whose calculated rates are unsure once they are so high, the mean width would be 33.2%. The fitted force constants give no imaginary phonon.", "The solution itself came to 0.64 W/(m K), as a mean over directions. That and the figures below may be far off, and count as no values. In our tests, crystals that were too anharmonic mostly came out at 0.4 to 0.9 times their measured conductivities, but CuI at 4 times. The force constants were fitted to the forces in 118 randomly displaced supercells, with Born charges found by perturbation theory with r²SCAN.", "By direction, the solution came to 0.86 W/(m K) along a, 0.64 along b and 0.38 along c, and its principal values are 0.38, 0.64 and 0.91. The lowest lies 3° from c.", "The heat capacity is 2.42 MJ/(m³ K). In displacements as large as classical thermal motion's, the cubic forces are 28% of the harmonic ones. The strongest bonds set that figure, which says little of a loosely held atom. Over all the modes, most of which carry little heat, the phonons' widths are on average 64.9% of their frequencies, and would be 33.2% without four-phonon scattering. Four-phonon collisions make 46% of the scattering of those that carry the heat.", "Half of the heat is carried by phonons below 43 cm⁻¹, and nine tenths below 495, in a spectrum that reaches 726 and whose widest gap runs from 383 to 452. Half is carried by free paths of over 8.4 nm, in modes that hold 0.20% of the heat capacity. Half is carried by phonons that are faster than 2.6 km/s, and half by those that live longer than 2.8 ps. These medians follow whichever modes still carry the heat, so more scattering can raise them. Those figures are of the mean over directions. In the worst one, half of the heat is carried by modes that hold 0.19% of the heat capacity, and the carriers' velocities have a median component that way of 1.8 km/s, and their lifetimes a median of 1.9 ps. In the best, those are 0.07%, 2.5 km/s and 5.3 ps.", "By frequency, in steps of 100 cm⁻¹ from zero, the shares of the heat are 80, 3, 1, 2, 6, 3 and 6%. By branch, counted from the lowest at each wavevector, the first 6 carry 16, 27, 33, 2, 1 and 1%, and the other 30 together 21%.", "These are the 8 modes with the largest shares of the heat on this mesh of 910 wavevectors, each with its number of equivalent wavevectors, its frequency, speed and lifetime, and their joint share: branch 2 at q = (1/5, 0, 0), ×2, 13 cm⁻¹, 2.5 km/s, 94 ps, 11.0%; branch 3 at q = (1/5, 1/13, 0), ×4, 43 cm⁻¹, 5.2 km/s, 5.8 ps, 6.2%; branch 3 at q = (1/5, 0, 0), ×2, 28 cm⁻¹, 5.3 km/s, 11 ps, 5.4%; branch 3 at q = (0, 1/13, 0), ×2, 37 cm⁻¹, 5.6 km/s, 5.0 ps, 4.0%; branch 3 at q = (0, 1/13, 1/7), ×4, 43 cm⁻¹, 4.9 km/s, 3.0 ps, 2.8%; branch 3 at q = (0, 0, 1/7), ×2, 27 cm⁻¹, 4.0 km/s, 6.6 ps, 2.6%; branch 3 at q = (1/5, 1/13, −1/7), ×4, 44 cm⁻¹, 4.8 km/s, 2.1 ps, 1.9%; branch 2 at q = (0, 0, 1/7), ×2, 16 cm⁻¹, 2.6 km/s, 11 ps, 1.8%. The modes nearest Γ also stand for the longer waves that the mesh misses, so their shares, and those of the lowest frequencies, depend on the mesh. The four-phonon rates are sampled at random, so the lifetime and share of a mode that is scattered mostly that way can be far off.", "It would be 95% higher without four-phonon scattering, the same with one isotope of each element, and the same by relaxation times, which treat every collision as resisting the flow. The rise without four-phonon scattering is more than those collisions' share suggests, partly since it rests on modes with little other scattering, which are sampled coarsely. Tunnelling between modes gives 42% of it, or 0.27 W/(m K), which is left out of the shares of the heat above. Our own correction for the longest sound waves, which phono3py's mesh samples poorly, gives 10% of the conductivity. In grains of 100 nm, whose walls scatter every phonon, it is 0.57 W/(m K), or 89% as much. That includes 0.27 W/(m K) of tunnelling, which was calculated again with the walls' scattering added to the modes' widths. Of the heat in those grains, tunnelling aside, half is carried below 44 cm⁻¹ and nine tenths below 509, and the lowest three branches carry 70%. With tunnelling, the conductivity within such a grain is 0.72 W/(m K) along a, 0.60 along b and 0.35 along c. Tunnelling isn't calculated again for the mean values without four-phonon scattering and with one isotope of each element, but is held at 0.27 W/(m K).", "By the fitted force constants, the lowest optical mode at Γ is 78 cm⁻¹, moving the atoms mostly along a, with 74% of its kinetic energy on Pt and 15% on Ba; and the lowest mode of the waves that double the cell, at q = (1/2, 1/2, 1/2), is 20 cm⁻¹, with 60% of its kinetic energy on O (51% on O1) and 35% on Sr. Under 40 cm⁻¹ the fit can be off by tens of cm⁻¹, and can hide a weak instability. A mode can be low because its atoms are heavy, so these shares needn't show which atom is held most loosely.", "At 600 K its phonons are strongly damped. Heat then also shifts their frequencies, which is left out, and can change the value by a third or more.", "A separate calculation of its harmonic spectrum, by frozen waves, found no imaginary mode at its own wavevectors.", "The remaining notes are on the crystal's structure and ground state.", "In our tests on compounds of Rh, Ir, Pd, Pt or Au with oxygen or a halogen, so narrow a gap in r²SCAN was typically 45 to 65% narrower than HSE06's, which may itself be too wide."]}, "run_times": {"this_property": ["Drawing of randomly displaced supercells: 2 s on 4 vCPUs (AMD EPYC).", "r²SCAN single point, 96 runs: from 8 s (48 atoms, 2×2×2 k-mesh) to 36 s (60 atoms, 3×3×3 k-mesh) on 16 vCPUs (AMD EPYC), summing to 23 min.", "r²SCAN single point, 26 runs (36 atoms): from 18 s (2×2×2 k-mesh) to 27 s (12 k-points) on 4 vCPUs (AMD EPYC), summing to 9.6 min.", "r²SCAN DFPT permittivity and Born charges with their ground state (12 atoms, 120 k-points, 810-point k-mesh for the density and further k-points of its own for the field's response): 2.1 min on 16 vCPUs (AMD EPYC).", "phono3py and FourPhonon, phonon Boltzmann transport with three-phonon scattering and randomly sampled four-phonon processes, after a fit of force constants to given forces (12 atoms, 910 three-phonon q-points): 7.6 min on 16 vCPUs (AMD EPYC).", "Together these used 9.2 vCPU-hours."]}}